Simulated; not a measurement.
{"formula": "Ba2CoRhO6", "space_group": "I4/mmm", "property": "magnetocrystalline anisotropy and orbital moments", "method": {"name": "r²SCAN with spin–orbit coupling, by second variation with a local stand-in for r²SCAN's exchange–correlation kernel in the spins' response", "program": "dft", "known_error": "On 20 ferromagnetic metals in our tests, given their measured structures and orders, it had the measured easy direction for 15 and the anisotropy constant within a factor of two for 10, but another order can reverse its sign."}, "notes": ["These values belong to the calculated collinear order, which may well not be the real one, and another order would have others.", "The finest k-mesh has 2,744 points, with 80 empty bands and a smearing of 0.1 eV.", "An element's sites are numbered as they come in the structure.", "The remaining notes are on the crystal's structure and ground state.", "r²SCAN+U can choose the wrong magnetic order, or give one to a crystal that really has none."], "caution": "The crystal's structure or ground state is in some doubt; see the notes after the results.", "structure": {"cell": {"a": 5.738, "c": 7.797}, "sites": [["Ba", "4d", 0, 0.5, 0.25], ["Co", "2a", 0, 0, 0], ["Rh", "2b", 0, 0, 0.5], ["O", "4e", 0, 0, 0.2438], ["O", "8h", 0.2586, 0.2586, 0]], "relaxed_in": "r²SCAN+U (U = 2.3 eV on Co)", "starting_structure": "a calculated one from the Alexandria database"}, "values": {"anisotropy_constant_MJ_per_m3": null}, "ground_state": {"method": "r²SCAN+U", "program": "dft", "energy_above_hull_meV_per_atom": 29, "magnetic_order": "ferromagnetic", "kind_of_order_is_decided_in_this_method": false}, "notes_on_the_results": {"notes": ["None of the figures below is given as a value, since it is an oxide or a halide that comes out as a metal, which is often false and then spoils the anisotropy.", "Spin–orbit coupling is added to the collinear state by second variation. In r²SCAN the spin moments within atomic spheres are Co 2.77, Rh 1.04, O1 0.30, O2 0.26 μB. This calculation leaves out the U, so its moments and gap differ from the ground state's. The net spin moment gives μ₀M = 0.54 T. The magnetic atoms are taken to be those of Co and Rh.", "The easy axis comes out as c. Spins at right angles to it, along a, cost 0.95 meV per magnetic atom more, so K = 2.36 MJ/m³, to within about 0.19 from the k-points and their smearing.", "Orbital moments within atomic spheres, in second variation, with the spins along c and then along a, and positive where parallel to the atom's spin: Co 0.095 and 0.076; Rh 0.054 and 0.047; O1 0.002 and 0.006; O2 0.006 and 0.005 μB.", "The remaining notes are on the crystal's structure and ground state.", "The Co and Rh ions lie on a symmetry axis and, by a rough count from the net moment, may have their d level partly filled, and no run started from a Jahn–Teller distortion that alternates from ion to ion. So r²SCAN+U could have missed a gap that needs such a distortion, or an order of the orbitals or charges.", "The crystal comes out as a metal with its U, which suits insulators: a U favours moments, and an order of charges or orbitals that would open a gap can be missed.", "The ground state leaves out spin–orbit coupling, which is strong on Rh, and can change or remove the moments, and with them the order and any gap."]}, "run_times": {"this_property": ["r²SCAN single point with force-theorem magnetic anisotropy (10 atoms, 7×7×7 k-mesh, spin-polarised): 1.7 min on 4 vCPUs (Intel Xeon).", "r²SCAN single point with force-theorem magnetic anisotropy (10 atoms, 7×7×7 k-mesh, 14×14×14 k-mesh for the non-self-consistent bands, spin-polarised): 54 s on 16 vCPUs (Intel Xeon).", "pymatgen, Ewald sums of magnetic dipoles: 1 s on 4 vCPUs (Intel Xeon).", "Together these used 21 vCPU-minutes."]}}